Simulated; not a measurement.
{"defect": "a vacancy of Ge", "place": "2.6 Å into the Si₀.₇₅Ge₀.₂₅ from interface 2, strained Si₀.₇₅Ge₀.₂₅(110) under SiO₂", "stack": "SiO₂ on strained Si₀.₇₅Ge₀.₂₅(110)", "series": ["the Ge vacancy in a stack of SiO₂ on strained Si₀.₇₅Ge₀.₂₅(110), by its depth at interface 2, strained Si₀.₇₅Ge₀.₂₅(110) under SiO₂"], "model": "The clean cell has 231 atoms and is 10.9 × 11.5 Å in the plane. It repeats 19 Å of Si₀.₇₅Ge₀.₂₅ and 12 Å of amorphous SiO₂, with no vacuum. In the plane the Si₀.₇₅Ge₀.₂₅ has r²SCAN's lattice constant of Si (a = 5.444 Å). The alloy has its share of Ge in each plane, at random, but its atoms that bond to the film's anions are all Si, and so are those that bear H. Its band edges are those of a 16-atom cell, which in r²SCAN lay within 0.06 eV (about 10% of the gap) of the mean of six random 64-atom ones. The film is one small, fully bonded network of about 2.3 g/cm³, which stands in for the glass. The channel's atoms with one, two and three bonds to O number 10, 1 and 0 at interface 1, and 10, 0 and 0 at interface 2. The cell has the bonds of a model of SiO₂ on Si(110). That is one of 48 networks that were annealed by switching bonds under a model of springs, with six H atoms on chosen sorts of site. The learned potential PET-MAD relaxed the lowest, and r²SCAN chose among eight for a low energy, a clean gap, a small field in the channel and a usual density. The cell was aged until 47 anneals and pushes with PET-MAD proposed nothing that r²SCAN put 0.01 eV lower. r²SCAN then relaxed its atoms and its period. A real interface has many local structures, and this is only one.", "method": "Plane-wave PAW DFT in our DFT code, with waves that fade out about a cutoff of 510 eV and end at 561, the one k-point (¼, ¼, ¼) and 0.01 eV of Gaussian smearing. The meta-GGA r²SCAN and the screened hybrid HSE06 each relaxed all the atoms, at a fixed lattice. The learned potential PET-MAD, which knows no charge, relaxed 74 starts near this site and proposed 28 forms. Rough neutral single points, and then the relaxed states' orbitals, suggested which charges could be stable with the Fermi level between about -0.2 and 1.1 eV on HSE06's scale below. No charge past ±4 was tried, nor past ±2 in a cell that differs from the clean one only by an O atom or an added H. r²SCAN relaxed the likeliest forms, and some that were built by rule, with the charge +2, +1, 0, −1, −2, −3 or −4. In each charge that it held, it also relaxed any new form among the lowest two that another learned potential found from those forms and 32 or more distortions. That search had two rounds, whose starts and forms are counted together, repeats included. The second had more and other distortions, and handed up to twice as many forms to r²SCAN. HSE06 relaxed the lowest of them and further starts, with the charge +1, 0, −1 or −2. Each charge's lowest state was then solved again, in every functional, with a free spin and a search for lower electronic states. A charge counts only if it stays at the defect. Its periodic images are removed by this study's own solution of Komsa and Pasquarello's model, with a Gaussian charge and a fitted dipole between layers of calculated permittivity, lined up at the far atoms. As a check, HSE06 relaxed each state again in a cell of twice the area, without that search. A layer's band edges are calculated apart, in the same functional on a k-mesh, and lined up by the potential at its inner atoms. They are the bulk material's, and lack a thin layer's confinement, though a monolayer's are those of the lone sheet. A crystal's have r²SCAN's shift from spin–orbit coupling, which nothing else has, and a glass's lie in the tails of its bands. No energy has vibrations or temperature.", "known_errors": "Against 10 measured levels of dangling bonds at Si and SiC under SiO₂, HSE06 was 0.58 eV off on average (28% of the gap). That failed our check, as it did no better between like cases than predicting no change. On Si its +1/0 levels were on average 0.31 eV too low (28%), and its 0/−1 levels 0.13 eV too high (12%). On SiC those of a C adatom over a second-layer C, which may not be the measured centre, were 2.01 eV too high (62%). Against 46 measured levels of main-group defects in bulk crystals, placed in the middle of such stacks' channels, HSE06 gave a value for 43, and was 0.13 eV off on average (7% of the gap). That missed our marks, but beat predicting no change between like cases. Against 24 measured levels of transition metals placed likewise, HSE06 was 0.18 eV off on average (13% of the gap). That passed our check. Against 9 measured levels in insulators, which are less surely assigned, HSE06 gave a value for 7, and was 0.54 eV off on average (8% of the insulator's calculated gap), mostly too low. That missed our marks, but beat predicting no change between like cases. Against 36 measured valence offsets at insulators, HSE06 was 0.73 eV off on average (36% of their size), mostly too low. That missed our marks, but beat predicting no change between like cases. HSE06's isotropic hyperfine couplings were a median of 22% from 9 measured ones. That missed our marks, but beat predicting no change between like cases. A 4×4 k-mesh moved r²SCAN's formation energies of seven defects by up to 0.03 eV (about 1%) in a stack on Si that is 12 Å wide, and a Si vacancy's by 0.18 eV (about 5%) in one of 11 Å. The search for forms had one round unless the method says two, and it can miss a lower one, above all in a glass. After one round, a harder search put some charge over 0.1 eV lower in r²SCAN in 18 of 70 random defects, by 0.55 eV on average (19% of those formation energies) and up to 1.3. After two, a third round did so in 8 of 50 others, by 0.47 eV on average (23% of those formation energies) and up to 1.0. A state with fewer than two unpaired electrons had our DFT code's light search for lower electronic states, and its standard one lowered none of 180 such states. In 139 defects, VASP's r²SCAN levels on the same structures differed by 0.02 eV on average (0.8% of the first layer's HSE06 gap).", "notes": ["In HSE06 these atoms have left their sites in the clean stack, by up to 2.7 Å: in charge 0, Si8. The energies and levels of such a charge include that rearrangement.", "In charge 0 the atoms ended in different forms in HSE06 and r²SCAN, so part of their difference is one of structure.", "In HSE06's charge 0 one of the stack's own H atoms has left its bond (Si8–H124), which makes another defect. Its energy and levels include that reaction.", "A cell of twice the area moves HSE06's energy of charge 0 by -0.17 eV, so the values aren't converged to better than that.", "At a level outside the gap of Si₀.₇₅Ge₀.₂₅, one of the two charges would in time give its carrier to those bands. It stays at the defect here, since this thin cell's gap is wider or its own atoms hold it."], "conventions": "Edges, levels and orbitals count from each functional's own valence edge of Si₀.₇₅Ge₀.₂₅, where that layer comes nearest to the defect. A formation energy has the Fermi level there, and exchanges atoms with Ge. A solid element has its r²SCAN structure, a dense k-mesh, and no spin unless it's Cr, Mn, Fe, Co or Ni. Atoms keep their numbers in the clean stack. The near atoms' places count from the defect's centre, with z across the layers. Each is at its periodic image nearest that, so a bond may cross the cell's edge. An IAO charge is an atom's charge in our DFT code's intrinsic atomic orbitals. A distortion includes any shift of whole layers against each other, which so small a cell can exaggerate.", "the_site_in_the_clean_stack_in_HSE06": {"atoms": [{"atom": "Ge17", "bonds_angstrom": ["Si 2.389", "Si 2.401", "Si 2.404", "Si 2.409"], "bond_angles_degrees": [106.9, 107.7, 109.3, 110.5, 110.5, 111.9], "iao_charge": -0.13}], "distances_between_its_neighbours_angstrom": [3.86, 3.87, 3.91, 3.94, 3.96, 3.98]}, "band_edges_eV": {"HSE06": {"Si₀.₇₅Ge₀.₂₅": {"valence": 0.0, "conduction": 0.9}, "amorphous SiO₂": {"valence": -3.86, "conduction": 3.61}}, "HISS": {"Si₀.₇₅Ge₀.₂₅": {"valence": 0.0, "conduction": 1.16}, "amorphous SiO₂": {"valence": -4.38, "conduction": 4.16}}, "TASK": {"Si₀.₇₅Ge₀.₂₅": {"valence": 0.0, "conduction": 0.82}, "amorphous SiO₂": {"valence": -3.63, "conduction": 4.87}}, "r²SCAN": {"Si₀.₇₅Ge₀.₂₅": {"valence": 0.0, "conduction": 0.55}, "amorphous SiO₂": {"valence": -3.26, "conduction": 3.1}}, "G₀W₀ from HSE06, in the bulk crystal, on HSE06's scale, with no like correction to the defect's levels": {"known_error": "G₀W₀'s edges aren't shown to be better than the hybrids'. It has no vertex terms or vibrations, its gap of Si is 1.41 eV, or 26% over the 1.12 measured at room temperature, and a start from r²SCAN made seven crystals' gaps 6 to 15% narrower.", "Si₀.₇₅Ge₀.₂₅": {"valence": -0.55, "conduction": 0.61}}}, "lowest held charges as the Fermi level rises through the gap of Si₀.₇₅Ge₀.₂₅": {"HSE06": ["0", "−1"], "HISS": ["0", "−1"], "TASK": ["0", "−1"], "r²SCAN": ["0", "−1"]}, "charge_transition_levels": [{"charges": "0/−1", "eV": {"HSE06": 0.66, "HISS": 0.92, "TASK": 0.39, "r²SCAN": 0.29}, "against Si₀.₇₅Ge₀.₂₅": {"in the gap": ["HSE06", "HISS", "TASK", "r²SCAN"]}, "in_HSE06": {"both_charges_can_be_the_lowest": true, "mass_weighted_distortion_angstrom_root_u": 12.4, "note": "The two charges differ in their bonds, so the distortion and any relaxation energy include that rebonding, which may have a barrier.", "from the edges of Si₀.₇₅Ge₀.₂₅, eV": {"over_valence": 0.66, "under_conduction": 0.24}, "from the edges of amorphous SiO₂, eV": {"over_valence": 4.52, "under_conduction": 2.95}, "at the fixed atoms of charge 0": {"vertical_level_eV": 1.01, "relaxation_energy_eV": 0.35}, "at the fixed atoms of charge −1": {"vertical_level_eV": 0.27, "relaxation_energy_eV": 0.38}, "eV in a cell of twice the area": 0.86}}, {"charges": "−1/−2", "eV": {"HSE06": 0.92, "HISS": 1.24, "TASK": 0.93, "r²SCAN": 0.74}, "against Si₀.₇₅Ge₀.₂₅": {"over the conduction edge": ["HSE06", "HISS", "TASK", "r²SCAN"]}, "in_HSE06": {"both_charges_can_be_the_lowest": true, "mass_weighted_distortion_angstrom_root_u": 2.6, "from the edges of Si₀.₇₅Ge₀.₂₅, eV": {"over_valence": 0.92, "under_conduction": -0.02}, "from the edges of amorphous SiO₂, eV": {"over_valence": 4.78, "under_conduction": 2.69}, "at the fixed atoms of charge −1": {"vertical_level_eV": 1.1, "relaxation_energy_eV": 0.18}, "at the fixed atoms of charge −2": {"vertical_level_eV": 0.74, "relaxation_energy_eV": 0.18}, "eV in a cell of twice the area": 0.92}}], "U = E(q+1) + E(q−1) − 2E(q), in eV, by q": {"0": {"r²SCAN": 0.74}, "−1": {"HSE06": 0.26, "HISS": 0.32, "TASK": 0.54, "r²SCAN": 0.45}}, "charge_states": [{"charge": "0", "formation_energy_eV": {"HSE06": 3.5, "HISS": 3.93, "r²SCAN": 3.55}, "in_HSE06": {"net_spin_moment_mu_B": 0, "atoms": [{"atom": "Si21", "bonds_angstrom": {"Si23": 2.358, "Si10": 2.379, "Si9": 2.508, "Si33": 2.567}, "bond_angles_degrees": [93.6, 97.8, 102.1, 106.0, 116.2, 141.8], "iao_charge": -0.1, "iao_charge_in_the_clean_stack": -0.01}, {"atom": "Si22", "bonds_angstrom": {"Si13": 2.315, "Si11": 2.379, "Si8": 2.441, "Ge36": 2.443}, "bond_angles_degrees": [84.6, 99.7, 110.1, 111.1, 124.3, 125.4], "iao_charge": -0.04, "iao_charge_in_the_clean_stack": 0.0}, {"atom": "Si9", "bonds_angstrom": {"O184": 1.638, "Si8": 2.296, "Si7": 2.379, "Si21": 2.508}, "bond_angles_degrees": [97.4, 103.1, 110.7, 111.1, 114.8, 120.3], "iao_charge": 0.58, "iao_charge_in_the_clean_stack": 0.55}, {"atom": "Si27", "bonds_angstrom": {"Si47": 2.334, "Si30": 2.339, "Si8": 2.354, "Ge35": 2.375}, "bond_angles_degrees": [82.6, 105.3, 111.0, 111.2, 113.2, 129.1], "iao_charge": -0.01, "iao_charge_in_the_clean_stack": 0.05}, {"atom": "Si4", "bonds_angstrom": {"H124": 1.483, "O216": 1.653, "Si3": 2.332, "Si13": 2.41}, "bond_angles_degrees": [105.3, 105.3, 106.1, 108.4, 115.5, 116.5], "iao_charge": 0.62, "iao_charge_in_the_clean_stack": 0.53}, {"atom": "Si8", "bonds_angstrom": {"Si9": 2.296, "Si27": 2.354, "Si22": 2.441}, "bond_angles_degrees": [101.4, 105.8, 111.7], "iao_charge": 0.02, "iao_charge_in_the_clean_stack": 0.01}, {"atom": "Si19", "bonds_angstrom": {"Ge35": 2.328, "Si15": 2.423, "Ge20": 2.424}, "bond_angles_degrees": [97.4, 102.2, 109.1], "iao_charge": 0.0, "iao_charge_in_the_clean_stack": 0.03}, {"atom": "H124", "bonds_angstrom": {"Si4": 1.483}, "iao_charge": -0.12, "iao_charge_in_the_clean_stack": -0.04}], "distances_across_the_defect_angstrom": {"Si21–Si9": 2.51, "Si22–Si9": 3.67, "Si22–Si27": 3.83, "Si9–Si27": 3.85, "Si21–Si22": 3.9, "Si21–Si27": 4.1}, "new_bonds_angstrom": {"Si4–H124": 1.48, "Si8–Si22": 2.44, "Si8–Si27": 2.35, "Si9–Si21": 2.51}, "broken_bonds_angstrom": {"Si4–Si8": 3.57, "Si8–Si19": 2.72, "Si8–H124": 2.79}, "largest_move_of_a_host_atom_angstrom": {"within 5 Å": 2.65, "beyond": 0.33}, "localised_orbitals": [{"eV": 0.96, "spin": "both", "filling": 0.0, "share_on_the_near_atoms": 0.55, "largest_shares": {"Si8": 0.15, "Si19": 0.12, "Si22": 0.06, "Si15": 0.04}}], "included_correction_for_periodic_images_eV": 0.0, "near_atoms_angstrom": {"Si8": [1.06, 0.96, -0.02], "Si9": [0.73, -0.7, -1.57], "Si21": [-1.16, -1.86, -0.41], "Si22": [-1.15, 2.01, 0.04], "Si27": [1.41, 0.08, 2.13], "O184": [0.33, -0.32, -3.12], "Si33": [-2.56, -1.79, 1.74], "Si11": [-2.75, 1.94, -1.72], "Si7": [2.7, -2.0, -1.84], "Ge36": [-2.64, 1.97, 1.97], "Si30": [2.67, -1.88, 2.05], "Si23": [0.04, -3.87, -0.15], "H124": [2.06, 2.55, -2.08], "Si47": [-0.04, 0.07, 3.97], "Si13": [0.04, 4.0, -0.06], "Si10": [-2.96, -1.91, -1.97], "Si19": [3.61, 1.87, 0.24], "Ge35": [2.73, 2.04, 2.39], "Si4": [1.45, 3.9, -2.01], "Ge20": [5.25, 0.08, 0.2], "O216": [0.7, 4.11, -3.47], "Si15": [5.17, 3.72, 0.18], "Si3": [2.94, 5.68, -1.82]}}, "change of HSE06's formation energy in a cell of twice the area, eV": -0.17, "higher_forms_without_the_electronic_search": {"HSE06": [{"eV_higher": 0.16, "net_spin_moment_mu_B": 0, "new_bonds_angstrom": {"Si9–Si21": 2.64}}], "r²SCAN": [{"eV_higher": 0.06, "net_spin_moment_mu_B": 0, "new_bonds_angstrom": {"Si9–Si146": 2.41, "Si21–O184": 1.68}, "broken_bonds_angstrom": {"Si146–O184": 3.5}}, {"eV_higher": 0.28, "net_spin_moment_mu_B": 0, "new_bonds_angstrom": {"Si9–Si21": 2.49, "Si9–Si22": 2.44}, "broken_bonds_angstrom": {"Si7–Si9": 3.7}}, {"eV_higher": 1.64, "net_spin_moment_mu_B": 0, "new_bonds_angstrom": {"Si27–Si45": 2.55}, "broken_bonds_angstrom": {"Ge35–Si45": 3.7}}]}}, {"charge": "−1", "formation_energy_eV": {"HSE06": 4.15, "HISS": 4.85, "r²SCAN": 3.84}, "in_HSE06": {"net_spin_moment_mu_B": 1, "atoms": [{"atom": "Si21", "bonds_angstrom": {"Si23": 2.398, "Si10": 2.406, "Si9": 2.578, "Si33": 2.617}, "bond_angles_degrees": [95.4, 97.9, 99.1, 107.5, 109.7, 144.6], "iao_charge": -0.02, "iao_charge_in_the_clean_stack": -0.01}, {"atom": "Si22", "bonds_angstrom": {"Si13": 2.357, "Si11": 2.362, "Ge36": 2.39}, "bond_angles_degrees": [101.5, 105.1, 108.2], "iao_charge": -0.11, "iao_charge_in_the_clean_stack": 0.0}, {"atom": "Si9", "bonds_angstrom": {"O184": 1.67, "Si7": 2.405, "Si8": 2.46, "Si21": 2.578}, "bond_angles_degrees": [95.8, 97.4, 101.5, 103.2, 107.1, 143.5], "iao_charge": 0.52, "iao_charge_in_the_clean_stack": 0.55}, {"atom": "Si27", "bonds_angstrom": {"Si47": 2.346, "Si30": 2.391, "Ge35": 2.391}, "bond_angles_degrees": [99.7, 100.9, 101.7], "iao_charge": -0.2, "iao_charge_in_the_clean_stack": 0.05}], "distances_across_the_defect_angstrom": {"Si21–Si9": 2.58, "Si22–Si27": 3.36, "Si9–Si27": 3.47, "Si21–Si27": 3.53, "Si22–Si9": 3.58, "Si21–Si22": 3.6}, "new_bonds_angstrom": {"Si9–Si21": 2.58}, "largest_move_of_a_host_atom_angstrom": {"within 5 Å": 0.96, "beyond": 0.25}, "hirshfeld_spins": {"Si22": 0.33, "Si27": 0.11, "Si11": 0.06}, "hyperfine_couplings_MHz": [{"atom": "Si22", "isotope": "Si-29", "isotropic": -400.6, "principal_values": [-479.5, -362.7, -359.5]}, {"atom": "Si27", "isotope": "Si-29", "isotropic": -206.1, "principal_values": [-226.6, -198.0, -193.7]}, {"atom": "Si30", "isotope": "Si-29", "isotropic": -63.8, "principal_values": [-74.6, -59.2, -57.5]}, {"atom": "Si6", "isotope": "Si-29", "isotropic": -53.9, "principal_values": [-64.7, -49.0, -47.9]}], "localised_orbitals": [{"eV": -0.21, "spin": "up", "filling": 1.0, "share_on_the_near_atoms": 0.44, "largest_shares": {"Si27": 0.15, "Si9": 0.04, "Si47": 0.04, "Si21": 0.04}}, {"eV": -0.08, "spin": "down", "filling": 1.0, "share_on_the_near_atoms": 0.59, "largest_shares": {"Si27": 0.21, "Si22": 0.05, "Si9": 0.05, "Si21": 0.04}}, {"eV": 0.31, "spin": "up", "filling": 1.0, "share_on_the_near_atoms": 0.61, "largest_shares": {"Si22": 0.19, "Si27": 0.14, "Si30": 0.05, "Si11": 0.05}}, {"eV": 1.1, "spin": "down", "filling": 0.0, "share_on_the_near_atoms": 0.66, "largest_shares": {"Si22": 0.26, "Si27": 0.09, "Si11": 0.06, "Si30": 0.04}}], "included_correction_for_periodic_images_eV": 0.01, "near_atoms_angstrom": {"Si9": [0.9, -0.42, -1.59], "Si21": [-1.01, -1.67, -0.4], "Si27": [1.07, 0.11, 1.83], "Si22": [-1.22, 1.89, 0.13], "Si8": [2.28, 1.62, -1.52], "O184": [0.42, -0.43, -3.19], "Si33": [-2.5, -1.74, 1.75], "Si30": [2.56, -1.75, 2.02], "Si11": [-2.76, 1.95, -1.66], "Si7": [2.74, -1.95, -1.8], "Si23": [0.04, -3.81, -0.14], "Ge35": [2.58, 1.93, 2.16], "Si10": [-2.84, -1.84, -1.95], "Si13": [-0.03, 3.91, 0.0], "Ge36": [-2.69, 2.01, 2.02], "Si47": [0.02, 0.09, 3.93], "H124": [3.09, 1.24, -2.71], "Si19": [3.89, 1.91, 0.2]}}, "change of HSE06's formation energy in a cell of twice the area, eV": 0.03, "higher_forms_without_the_electronic_search": {"HSE06": [{"eV_higher": 0.18, "net_spin_moment_mu_B": 1, "new_bonds_angstrom": {"Si4–H124": 1.48, "Si8–Si22": 2.37, "Si8–Si27": 2.34, "Si9–Si21": 2.48}, "broken_bonds_angstrom": {"Si4–Si8": 3.53, "Si8–Si19": 2.96, "Si8–H124": 2.87}}]}}, {"charge": "−2", "formation_energy_eV": {"HSE06": 5.07, "HISS": 6.09, "r²SCAN": 4.58}, "in_HSE06": {"net_spin_moment_mu_B": 0, "atoms": [{"atom": "Si21", "bonds_angstrom": {"Si23": 2.401, "Si10": 2.424, "Si9": 2.524, "Si33": 2.609}, "bond_angles_degrees": [94.3, 97.1, 100.6, 107.6, 108.1, 145.7], "iao_charge": 0.01, "iao_charge_in_the_clean_stack": -0.01}, {"atom": "Si22", "bonds_angstrom": {"Si11": 2.34, "Si13": 2.372, "Ge36": 2.41}, "bond_angles_degrees": [97.9, 101.1, 102.1], "iao_charge": -0.28, "iao_charge_in_the_clean_stack": 0.0}, {"atom": "Si9", "bonds_angstrom": {"O184": 1.687, "Si7": 2.41, "Si8": 2.443, "Si21": 2.524}, "bond_angles_degrees": [95.7, 96.4, 100.5, 103.0, 106.8, 145.1], "iao_charge": 0.52, "iao_charge_in_the_clean_stack": 0.55}, {"atom": "Si27", "bonds_angstrom": {"Si30": 2.356, "Si47": 2.358, "Ge35": 2.404}, "bond_angles_degrees": [96.5, 101.5, 102.0], "iao_charge": -0.22, "iao_charge_in_the_clean_stack": 0.05}], "distances_across_the_defect_angstrom": {"Si21–Si9": 2.52, "Si9–Si27": 3.33, "Si22–Si9": 3.36, "Si22–Si27": 3.39, "Si21–Si27": 3.4, "Si21–Si22": 3.41}, "new_bonds_angstrom": {"Si9–Si21": 2.52}, "largest_move_of_a_host_atom_angstrom": {"within 5 Å": 0.97, "beyond": 0.27}, "localised_orbitals": [{"eV": 0.23, "spin": "both", "filling": 1.0, "share_on_the_near_atoms": 0.63, "largest_shares": {"Si27": 0.23, "Si9": 0.06, "Si21": 0.05, "Si47": 0.04}}, {"eV": 0.79, "spin": "both", "filling": 1.0, "share_on_the_near_atoms": 0.65, "largest_shares": {"Si22": 0.24, "Si27": 0.08, "Si11": 0.06, "Si30": 0.04}}], "included_correction_for_periodic_images_eV": 0.08, "near_atoms_angstrom": {"Si9": [0.89, -0.37, -1.52], "Si21": [-0.97, -1.61, -0.36], "Si27": [1.12, -0.01, 1.79], "Si22": [-1.19, 1.76, 0.04], "Si8": [2.29, 1.64, -1.48], "O184": [0.41, -0.38, -3.13], "Si33": [-2.49, -1.73, 1.76], "Si7": [2.72, -1.92, -1.78], "Si23": [0.03, -3.79, -0.13], "Si30": [2.62, -1.8, 2.07], "Si11": [-2.78, 2.02, -1.64], "Ge35": [2.56, 1.88, 2.14], "Si10": [-2.82, -1.79, -1.92], "Ge36": [-2.66, 2.01, 1.94], "Si13": [-0.1, 3.87, -0.02], "Si47": [0.05, 0.07, 3.88], "H124": [3.08, 1.25, -2.69], "Si19": [3.91, 1.91, 0.21]}}, "change of HSE06's formation energy in a cell of twice the area, eV": 0.03, "higher_forms_without_the_electronic_search": {"r²SCAN": [{"eV_higher": 0.38, "net_spin_moment_mu_B": 0, "new_bonds_angstrom": {"Si9–Si146": 2.41, "Si21–O184": 1.67}, "broken_bonds_angstrom": {"Si146–O184": 3.39}}]}}], "HSE06's levels beyond that range, without the electronic search, eV": {"+1/0": -0.56}, "charges_tried_and_not_held": {"r²SCAN": {"−3": "an electron lay in the stack's own empty states, wholly or in part", "−4": "an electron lay in the stack's own empty states, wholly or in part"}}, "agreement_of_the_functionals": {"formation_energies_of_one_sign": "3 of 3"}, "run_times": ["r²SCAN relaxation in our DFT code, 25 runs (230 to 231 atoms): 51 to 1,021 s each on 16 vCPUs (AMD EPYC, Intel Xeon).", "search of the defect's forms with the learned potential PET-MAD, 2 runs (230 atoms): 251 to 350 s each on 16 vCPUs (AMD EPYC, Intel Xeon).", "r²SCAN single point with a search for lower states in our DFT code (231 atoms): 155 s on 16 vCPUs (AMD EPYC).", "r²SCAN rough single points on the proposed forms in our DFT code, 8 runs (230 atoms): 38 to 124 s each on 16 vCPUs (AMD EPYC, AMD EPYC 9755, Intel Xeon 6975P-C).", "r²SCAN relaxation in our DFT code, 25 runs (230 atoms): 12 to 50 s each on one H100.", "relaxations with a learned potential, and not DFT, 10 runs (230 atoms): 7 to 15 s each on one shared H100.", "r²SCAN single point with a search for lower states in our DFT code, 9 runs (230 atoms): 13 to 34 s each on one H100.", "HSE06 relaxation in our DFT code (231 atoms): 279 s on 16 vCPUs (AMD EPYC).", "HSE06 single point with a search for lower states in our DFT code (231 atoms): 31 s on one H200.", "HSE06 relaxation in our DFT code, 10 runs (230 to 461 atoms): 16 to 73 s each on one H100.", "HSE06 single point with a search for lower states in our DFT code, 7 runs (230 atoms): 33 to 47 s each on one H100.", "HISS single point with a search for lower states in our DFT code, 3 runs (230 atoms): 49 to 52 s each on one H100.", "HISS single point with a search for lower states in our DFT code (231 atoms): 48 s on one H200.", "TASK single point with a search for lower states in our DFT code, 3 runs (230 atoms): 13 to 22 s each on one H100.", "TASK single point with a search for lower states in our DFT code (231 atoms): 124 s on 16 vCPUs (AMD EPYC).", "HSE06 relaxation in our DFT code (462 atoms): 39 s on one H200."]}